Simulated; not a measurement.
{"material": "amorphous Ge₄₅Te₅₅", "family": "selector and phase-change alloys", "design": {"base": "Te", "second": "Ge", "second_percent": 45, "third": null, "third_percent": 0, "fourth": null, "fourth_percent": 0}, "nominal_atomic_percent": {"Ge": 45.0, "Te": 55.0}, "method": "A learned potential (a NEP) cooled 6 melts of about 100 atoms (starting temperature 1200 K) at 0.7 to 6.3 K/ps, under 0.3 GPa, and another, PET-MAD, annealed them. r²SCAN+rVV10 then relaxed each glass's atoms and volume at 0 K. The melts were cooled under a load, which was chosen to bring six trial glasses near their measured densities. So fast a quench leaves more disorder than a real glass has, and the composition may really crystallise or unmix. The cells were relaxed in r²SCAN+rVV10 at one k-point, without spin, first by VASP and then more tightly by our DFT code, which moved a cell's atoms by up to 1.00 Å. The density, the neighbours, the spectrum and HSE06's levels are our DFT code's, of the cells as it left them. The moduli, the formation energy and any dielectric constant are VASP's, of the cells as VASP had left them. A cell counts as relaxed if no force is over 0.15 eV/Å. A learned potential proposes how the ions follow a strain or a field, and directions in which it slides are pinned. That can leave one cell's modulus a fifth too high. The moduli are Voigt's averages, an upper bound. Neighbours are counted within 0.4 Å of the sum of their covalent radii but not across four-membered rings, and their means are over the atoms. The mean bond length averages each kind of bond's median. The formation energy is from the elements' crystals and molecules, whose runs had their own cutoff and k-meshes, with no correction. The electrons' responses are plain r²SCAN's. The spectrum is our DFT code's, of independent electrons on a 2×2×2 mesh, with the empty bands raised by HSE06's shift. Tauc's line is fitted where α is 100,000 to 400,000 per cm. The index is at 1550 nm, from that spectrum alone. The index leaves out the defects' absorption, below the Tauc gap or under 0.25 eV in r²SCAN. A nearly gapless cell's index can be a fifth from the others'. The gap between a cell's HSE06 levels is left out where its gap at Γ in r²SCAN+rVV10 is under 0.25 eV, as such a cell may have a lower state with spin. In plain r²SCAN the mean gap of the cells whose HSE06 gaps are given is 0.28 eV at Γ, but 0.04 eV on the spectrum's mesh, so a gap at Γ can overstate a cell's band gap.", "check_against_measurements": {"summary": "Against measurements on chalcogenide films and glasses, this method's mean error, and its root-mean-square error in a change, were: density 3% low and 4% (32 cases, and 1 with no value); Young's modulus 14% low and 20% (32 cases); index 7% high and 11% (18 cases); dielectric constant κ 4% high and 24% (8 cases, and 2 with no value); Tauc gap 22% low and 29% (27 cases). Over amorphous materials of all sorts, they were 1% high and 2% for 50 bond lengths, and 1% high and 13% for 53 coordination numbers. Between like materials the Tauc gap did no better than predicting no change. There were too few cases to judge dielectric constant κ. No formation energy or thermal conductivity was compared. The check didn't have our DFT code's relaxation, spectra and levels, so the errors with those are untested.", "properties": {"density": {"bar": "met", "least_change_taken_as_resolved": "10%"}, "Young's modulus": {"bar": "missed, with an error in a change of 20%, against a bar of 13% and 44% for predicting no change", "least_change_taken_as_resolved": "22%"}, "refractive index": {"bar": "missed, with an error in a change of 11%, against a bar of 3.5% and 22% for predicting no change", "least_change_taken_as_resolved": "13%"}, "mean bond length": {"bar": "missed, with an error in a change of 2.7% among films, against a bar of 2% and 22% for predicting no change", "least_change_taken_as_resolved": "4%"}, "mean coordination number": {"bar": "missed, with an error in a change of 13% (15% among films), against a bar of 10% and 69% for predicting no change", "least_change_taken_as_resolved": "17%"}}, "failed": {"Tauc gap, between like materials": "an error in a change of 29%, against a bar of 9% and 24% for predicting no change"}}, "density_g_per_cm3": {"mean": 5.552, "standard_error": 0.015, "cells": 6}, "youngs_modulus_gpa": null, "refractive_index": {"mean": 4.841, "standard_error": 0.063, "cells": 6}, "mean_coordination": {"mean": 2.92, "standard_error": 0.014, "cells": 6}, "mean_bond_length_angstrom": {"mean": 2.721, "standard_error": 0.008, "cells": 6}, "formation_energy_ev_per_atom": {"mean": 0.061, "standard_error": 0.003, "cells": 6}, "reuss_lower_bound_on_youngs_modulus_gpa": null, "neighbours": {"Ge": {"Ge": {"number": 0.526, "median_distance_angstrom": 2.573}, "Te": {"number": 2.919, "median_distance_angstrom": 2.73}}, "Te": {"Ge": {"number": 2.388, "median_distance_angstrom": 2.73}, "Te": {"number": 0.103, "median_distance_angstrom": 2.916}}}, "each_cells_hse06_gap_between_levels_at_gamma_ev": [null, null, 0.353, null, 0.513, null], "hse06_shift_of_the_spectrum_ev": 0.222, "each_cells_refractive_index": [4.782, 5.006, 4.646, 4.735, 4.887, 5.027], "notes_on_the_results": {"why_null": "Values of youngs_modulus_gpa and reuss_lower_bound_on_youngs_modulus_gpa that aren't known to be sound are left out.", "remarks": ["4 of the 6 melts showed Bragg peaks at first, and ended amorphous only when cooled again, faster.", "Cell 1 gave no response to a field. As VASP had left it, its gap in r²SCAN is under 0.25 eV, which is too narrow for a finite field.", "Cell 2 gave no response to a field. As VASP had left it, its gap in r²SCAN is under 0.25 eV, which is too narrow for a finite field.", "Cell 3 gave no response to a field. As VASP had left it, its gap in r²SCAN is under 0.25 eV, which is too narrow for a finite field.", "Cell 4 gave no response to a field. As VASP had left it, its gap in r²SCAN is under 0.25 eV, which is too narrow for a finite field.", "HSE06's highest filled and lowest empty levels at Γ may be a defect's.", "HSE06's shift is how much further apart it puts the six levels on each side of the gap, on average, than r²SCAN does.", "No Tauc gap is given, since the fitted line ends below the cells' lowest transitions.", "The cells that have a spectrum have a mean density of 5.552 g/cm³.", "These cells' mean spectrum absorbs at the index's wavelength (α is about 100,000 cm⁻¹), so that figure is the real part."]}, "run_times": ["melt and quench on a learned NEP in LAMMPS, and an anneal on PET-MAD-S 1.6, 6 runs (100 atoms): 1,172 to 1,862 s each on 4 vCPUs (AMD EPYC).", "r²SCAN+rVV10 relaxation in our DFT code, 6 runs (100 atoms): 55 to 190 s each on 8 vCPUs (AMD EPYC).", "r²SCAN optical spectrum and HSE06 levels in our DFT code, 6 runs (100 atoms): 112 to 236 s each on 16 vCPUs (AMD EPYC)."]}